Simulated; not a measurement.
{"title": "SiH₄(g) → SiH₃* + H*, at an atom of a step's edge and the lower terrace's nearest (bare Si and bare C) on otherwise H-covered 4H-SiC(000-1) with bilayer steps", "sort": "dissociative adsorption", "process": "epitaxy on 4H-SiC from the vapour, or its doping, pretreatment or contamination", "equation": "SiH₄(g) → SiH₃* + H*", "surface": "H-covered 4H-SiC(000-1) with bilayer steps: the face that ends in C, with a strip of the top bilayer, four zigzag chains wide, that runs along ⟨11-20⟩ and repeats every eight. The slab is two atomic layers thinner between the strips. The site is at the edge that ends in atoms with one dangling bond each. At the other edge, a top atom of Si is bonded to the lower terrace, and one of C bears two H. The terraces are far narrower than an off-axis wafer's, and only one of the polytype's two sorts of bilayer is on top. Each dangling bond bears H, except at the reacting site. The site is an atom of a step's edge and the lower terrace's nearest (Si and C), which are bare. What it costs to uncover a site isn't counted. In the equation, * marks a group on the surface.", "molecules": ["silane"], "series": [{"series": "dissociative adsorption, as the face changes (reaction: SiH₄(g) → SiH₃* + H*; crystal: 4H-SiC; cover of the other sites: H; site: an atom of a step's edge and the lower terrace's nearest)", "what_changes": "the face", "here": "(000-1) with bilayer steps, at an atom of a step's edge and the lower terrace's nearest (bare Si and bare C)"}, {"series": "dissociative adsorption, as the site changes (reaction: SiH₄(g) → SiH₃* + H*; crystal: 4H-SiC; face: (000-1) with bilayer steps; cover of the other sites: H)", "what_changes": "the site", "here": "at an atom of a step's edge and the lower terrace's nearest (bare Si and bare C)"}, {"series": "dissociative adsorption, as the reaction changes (crystal: 4H-SiC; face: (000-1) with bilayer steps; cover of the other sites: H; at an atom of a step's edge and the lower terrace's nearest (bare Si and bare C))", "what_changes": "the reaction", "here": "SiH₄(g) → SiH₃* + H*"}], "method": {"slab": "The slab has 6 atomic layers, and was built at the bulk's r²SCAN+rVV10 lattice constants. Its lowest two layers are held, as is the underside's ending of H. The top's reconstruction and cover were chosen, and weren't tested against others. For this record DFT relaxed all but the 96 held atoms of the slab's 230 (Si₈₀C₈₀H₇₀), in a periodic cell of 12.30 by 21.30 Å at 90° (2.62 nm²) that is 22.5 Å high.", "dft": "Plane-wave PAW DFT in our DFT code, with a cutoff of 510 eV (around which the plane waves fade out), the single k-point (0.25, 0.25), Gaussian smearing of 0.02 eV and a dipole correction. Each gas is one molecule in a box, at the same cutoff. Structures were converged on r²SCAN+rVV10's own forces, to 0.03 eV/Å unless a doubt says otherwise, by our optimiser, in which a learned potential only chooses the next point. Each energy is then a single point with a search for lower electronic states, magnetic ones included. The values in HSE06-D3(BJ), rev-vdW-DF2 and RPBE are such single points on r²SCAN+rVV10's structures, and not those methods' own minima or saddles. RPBE has no dispersion term, so can put a state that dispersion binds, as it does a large adsorbed molecule, far too high.", "search": "Paths were searched with the potential PET-MAD (PET-MAD-S 1.6, learned from r²SCAN without spin), with D3(BJ) added. From 2 choices of reacting atoms it relaxed 240 poses with the bonds half made, tried to climb from 3 of them to saddles, and drove the bonds from 30 other starts, and found 15 paths, repeats included. The choices were of these sorts: SiH₃ goes to the Si atom and H to the C atom; SiH₃ goes to the C atom and H to the Si atom. DFT puts this surface lowest with opposed spins on its two bare atoms, but the potential knows no spin and searched on the closed shell's structure, so a radical's route could have been missed. One of the lowest paths was then tried in DFT. A path, or another reaction altogether, may exist.", "zero_point_terms": "They are harmonic, from the vibrations of 15 atoms at and around the reacting bonds, with all the others held. Each is for r²SCAN+rVV10's own states, and needn't suit a method whose value is between others."}, "known_errors": ["This sort of step missed our check against measurements. Against 3 measured activation energies of hydrides' and HCl's sticking on Si(001) and Ge(001), with zero-point terms added and the lowest of our mechanisms for each, r²SCAN+rVV10 was off by 0.33 eV on average (98% of their mean size), and too low in each. On the same structures the error was 0.26 eV (77%) in HSE06-D3(BJ), 0.21 eV (62%) in rev-vdW-DF2, 0.19 eV (57%) in RPBE. An apparent activation energy of sticking is only a rough measure of the saddle's energy from the gas.", "In 94 random steps of this kind, a second search with two to four times the tries found a path more than 0.1 eV lower, or one with no barrier, in 6, where barriers averaged 1.0 eV. Six slower ones hadn't ended, and neither search can find a mechanism that wasn't among its routes.", "On our structures, mostly of non-metals, VASP's single points repeated 133 of r²SCAN+rVV10's barriers to 0.008 eV on average (1% of their mean size), and 159 reaction energies to 0.012 eV (1%). A finer k-mesh moved such values by under 0.01 eV on average (under 1%), and by 0.17 eV at most.", "Energies are electronic ones, extrapolated to no smearing, with no zero-point, thermal or entropy terms and no spin–orbit coupling. They hold for this slab and coverage, and the slab's size wasn't varied for this case."], "reacting_bonds": {"where_the_product's_search_began": "SiH₃ goes to the Si atom and H to the C atom", "bonds_to_form": ["Si231–Si19", "H232–C42"], "bonds_to_break": ["Si231–H232"]}, "outcome": "No path for this step was found, so the barrier is unknown. One search ended thus: “The path has a hump, at which no saddle was found.” The product is the lowest that a separate search with the potential found, relaxed by DFT.", "values": [{"quantity": "barrier", "definition": "No path was found.", "eV": null}, {"quantity": "adsorption energy", "definition": "The energy of the adsorbed complex less that of the reactants apart. It's negative where the gas binds, before it reacts. Only places near the reacting sites were searched.", "eV": {"r²SCAN+rVV10": -0.24, "HSE06-D3(BJ)": -0.36, "rev-vdW-DF2": -0.24, "RPBE": 0.11}, "agreement": "The slab's 3 methods with dispersion agree on the sign, and span 0.12 eV, or 50% of r²SCAN+rVV10's value. RPBE, without dispersion, has the opposite sign to r²SCAN+rVV10.", "zero_point_term_to_add_eV": {"r²SCAN+rVV10": 0.02}}, {"quantity": "reaction energy", "definition": "The energy of the surface after the step less that of the reactants apart. It's negative where the step releases energy.", "eV": {"r²SCAN+rVV10": -3.38, "HSE06-D3(BJ)": -3.78, "rev-vdW-DF2": -3.35, "RPBE": -2.75}, "agreement": "The slab's 3 methods with dispersion agree on the sign, and span 0.43 eV, or 13% of r²SCAN+rVV10's value. RPBE, without dispersion, has the same sign as r²SCAN+rVV10.", "zero_point_term_to_add_eV": {"r²SCAN+rVV10": 0.16}}], "states": {"about": "All of these are r²SCAN+rVV10's, unless a key names another method. An atom's number is its place in the cell, and a bonded neighbour is any atom within about 1.3 times the sum of the covalent radii, which at a saddle can be a mere contact. Energies count from the surface before the step, with any arriving gas far away. Stiff vibrations are the harmonic ones above 1300 cm⁻¹, of the atoms around the reacting bonds alone. Atoms' moments are Hirshfeld's. A slab's gap and edges are those of the whole thin slab at its k-points, surface states and underside included, so they aren't the material's own. Those points omit Γ, so they can overstate even the slab's gap, and serve only to compare states. Where a molecule has no bound empty level, its LUMO is a state of its box. The dipole is the whole cell's, and is positive where its positive end is on top.", "in_order": [{"state": "the surface before the step", "is": "a minimum", "stiff_vibrations_per_cm": [3015, 3017], "bonded_neighbours_Å": {"Si19": "C2 1.87, C47 1.87, C3 1.87", "C42": "Si75 1.83, Si74 1.84, Si70 1.84"}, "bader_charges_e": {"Si19": 2.2, "C42": -2.34}, "moments_muB": {"cell": 0.0, "C42": -0.54, "Si19": 0.52}, "gap_eV": {"r²SCAN+rVV10": 0.94, "HSE06-D3(BJ)": 1.42}, "band_edges_from_the_vacuum_eV": {"r²SCAN+rVV10": {"highest_filled": -3.8, "lowest_empty": -2.86}, "HSE06-D3(BJ)": {"highest_filled": -4.03, "lowest_empty": -2.61}}, "dipole_e_Å": 2.48}, {"state": "the arriving gas", "is": "a molecule of SiH₄", "lengths_Å": {"Si231–H232": 1.48}, "stiff_vibrations_per_cm": [2237, 2242, 2243, 2244], "bonded_neighbours_Å": {"Si231": "H234 1.48, H233 1.48, H232 1.48, H235 1.48", "H232": "Si231 1.48"}, "bader_charges_e": {"Si231": 2.77, "H232": -0.69}, "homo_lumo_gap_eV": {"r²SCAN+rVV10": 8.81, "HSE06-D3(BJ)": 9.0}}, {"state": "the adsorbed complex", "is": "a minimum off the path, the lowest that was found with the gas whole, which may lie at another site", "energy_eV": -0.24, "lengths_Å": {"Si231–H232": 1.48, "Si231–Si19": 3.9, "H234–H225": 2.45}, "stiff_vibrations_per_cm": [2194, 2222, 2233, 2239, 3014, 3016], "bonded_neighbours_Å": {"Si19": "C2 1.87, C47 1.87, C3 1.87", "H225": "C43 1.10", "Si231": "H233 1.48, H234 1.48, H232 1.48, H235 1.49", "H232": "Si231 1.48", "H234": "Si231 1.48"}, "bader_charges_e": {"Si19": 2.2, "H225": 0.02, "Si231": 2.76, "H232": -0.7, "H234": -0.7, "sum over the atoms from the gas": -0.03}, "moments_muB": {"cell": 0.0, "C42": -0.55, "Si19": 0.49}, "gap_eV": {"r²SCAN+rVV10": 0.95, "HSE06-D3(BJ)": 1.46}, "dipole_e_Å": 2.43}, {"state": "the surface after the step", "is": "a minimum", "energy_eV": -3.38, "lengths_Å": {"Si231–Si19": 2.38, "H232–C42": 1.1, "Si231–H232": 2.8}, "stiff_vibrations_per_cm": [2157, 2195, 2197, 3005, 3005, 3020], "bonded_neighbours_Å": {"Si19": "C3 1.88, C2 1.88, C47 1.90, Si231 2.38", "C42": "H232 1.10, Si74 1.87, Si70 1.87, Si75 1.87", "Si231": "H234 1.49, H235 1.49, H233 1.50, Si19 2.38", "H232": "C42 1.10"}, "bader_charges_e": {"Si19": 2.33, "C42": -2.21, "Si231": 1.87, "H232": 0.01, "sum over the atoms from the gas": -0.19}, "gap_eV": {"r²SCAN+rVV10": 3.28, "HSE06-D3(BJ)": 3.89}, "band_edges_from_the_vacuum_eV": {"r²SCAN+rVV10": {"highest_filled": -4.62, "lowest_empty": -1.34}, "HSE06-D3(BJ)": {"highest_filled": -5.03, "lowest_empty": -1.14}}, "dipole_e_Å": 2.36}]}, "structures": {"about": "Positions in Å of the reacting groups and the atoms that hold them, with the vacuum along +z. The slab is periodic in its plane, so two bonded atoms may be printed a cell apart. The minima and saddles are r²SCAN+rVV10's.", "the surface before the step": "C2 4.60 9.72 13.12; C3 7.68 9.70 13.12; Si19 6.13 8.87 12.48; C42 4.62 6.23 10.47; C47 6.15 8.89 10.61; Si70 4.61 4.44 10.02; Si74 3.07 7.11 10.01; Si75 6.16 7.11 10.01", "the surface after the step": "C2 4.60 9.74 13.13; C3 7.70 9.74 13.13; Si19 6.15 8.85 12.55; C42 4.61 6.21 10.58; C47 6.15 8.86 10.65; Si70 4.61 4.44 10.00; Si74 3.07 7.10 10.00; Si75 6.15 7.10 10.00; Si231 6.15 6.89 13.89; H232 4.59 6.19 11.67; H233 6.19 7.46 15.27; H234 4.94 6.02 13.83; H235 7.32 5.98 13.78"}, "run_times": ["relaxations with the learned potential PET-MAD and D3(BJ) (230 atoms): 41 s on 8 vCPUs (Intel Xeon).", "r²SCAN+rVV10 relaxation in our DFT code, with the learned potential PET-MAD choosing the steps, 6 runs (230 to 235 atoms): 83 to 661 s each on 16 vCPUs (AMD EPYC).", "r²SCAN+rVV10 single point in our DFT code, with a search for lower electronic states, 6 runs (230 to 235 atoms): 181 to 442 s each on 16 vCPUs (AMD EPYC).", "search for the step's paths with the learned potential PET-MAD and D3(BJ), 2 runs (235 atoms): 3,291 to 5,260 s each on 16 vCPUs (AMD EPYC, Intel Xeon).", "r²SCAN+rVV10 relaxation of a molecule in our DFT code, with the learned potential PET-MAD choosing the steps (5 atoms): 19 s on 8 vCPUs (AMD EPYC).", "r²SCAN+rVV10 single point of a molecule in our DFT code, with a search for lower electronic states (5 atoms): 20 s on 8 vCPUs (AMD EPYC).", "r²SCAN+rVV10 search for saddles and their ends in our DFT code, with the learned potential PET-MAD choosing the steps, 2 runs (235 atoms): 6,502 to 23,509 s each on 16 vCPUs (AMD EPYC).", "search for the lowest product with the learned potential PET-MAD and D3(BJ) (235 atoms): 541 s on 16 vCPUs (AMD EPYC).", "rev-vdW-DF2 single point of a molecule in our DFT code, with a search for lower electronic states (5 atoms): 10 s on 8 vCPUs (AMD EPYC).", "RPBE single point of a molecule in our DFT code, with a search for lower electronic states (5 atoms): 6 s on 8 vCPUs (AMD EPYC).", "HSE06-D3(BJ) single point of a molecule in our DFT code, with a search for lower electronic states (5 atoms): 15 s on 8 vCPUs (AMD EPYC).", "rev-vdW-DF2 single point in our DFT code, with a search for lower electronic states, 4 runs (230 to 235 atoms): 120 to 270 s each on 16 vCPUs (AMD EPYC).", "RPBE single point in our DFT code, with a search for lower electronic states, 4 runs (230 to 235 atoms): 97 to 182 s each on 16 vCPUs (AMD EPYC).", "HSE06-D3(BJ) single point in our DFT code, with a search for lower electronic states, 4 runs (230 to 235 atoms): 24 to 27 s each on one H200.", "r²SCAN+rVV10 force constants by finite differences in our DFT code, 4 runs (230 to 235 atoms): 1,331 to 5,533 s each on 16 vCPUs (AMD EPYC).", "r²SCAN+rVV10 force constants by finite differences in our DFT code (5 atoms): 48 s on 8 vCPUs (AMD EPYC)."]}